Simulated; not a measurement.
{"formula": "AgCuCdGeSe4", "space_group": "I-4", "property": "point defect", "of": {"defect": "Al on Ge's site"}, "method": {"name": "HSE06 supercell at one k-point, with the atoms held where r²SCAN+rVV10 left them after a search in PBEsol, and corrected for its size", "program": "VASP 6.6.1, with our DFT code for the band gap and the permittivities, our DFT code for the step to the valence-band top, and pydefect 0.10.1 for the correction", "known_error": "Only two deep acceptors' levels were checked, which were 0.06 and 0.13 eV deeper than measured. Any check of this hybrid's levels against measurement, here or in the notes, used r²SCAN's step from the supercell's highest filled level to the valence-band top. None was repeated with the hybrid's own step, which is used here. That step is calculated in our DFT code, and is taken to be the same in VASP."}, "notes": ["Charges from +1 to −1 were calculated, in a supercell of 48 atoms whose images lie 10.9 Å apart. There, at one mean-value k-point, away from Γ, VASP relaxed eight defect structures with PBEsol, and then, with r²SCAN+rVV10, the best at each charge that the defect held. A relaxation stops, often at its first step in the second functional, once it is predicted to gain under 4 meV more in the first or 8 meV in the second, and that gain is counted. One that runs out of steps may have up to 50 meV left. The size correction (after Kumagai and Oba) uses a static permittivity of 11.8 to 12.9 by axis, from our DFT code's perturbation theory with r²SCAN. That functional gives this crystal a direct gap of only 0.16 eV, so the permittivity is a rough one, from a coarse k-mesh that avoids the points of high symmetry.", "Only the nearest neighbours are listed, so longer bonds may be left out.", "The remaining notes are on the crystal's structure and ground state.", "r²SCAN+rVV10 puts Cu's and Ag's filled d levels too high, so such a compound's gap is typically 0.6 to 1.1 eV too narrow, and can close."], "caution": "Some of these results are doubtful; see the notes after them.", "values": {"host_band_gap_eV": 0.81, "stable_charges": [0, -1], "transition_levels": [{"charges": "0/-1", "above_valence_band_eV": null, "below_conduction_band_eV": null}]}, "structure": {"cell": {"a": 5.863, "c": 11.303}, "sites": [["Ag", "2a", 0, 0, 0], ["Cu", "2b", 0, 0, 0.5], ["Cd", "2c", 0, 0.5, 0.25], ["Ge", "2d", 0, 0.5, 0.75], ["Se", "8g", 0.2134, 0.2544, 0.6222]], "relaxed_in": "r²SCAN+rVV10", "starting_structure": "a calculated one from the Open Quantum Materials Database"}, "ground_state": {"method": "r²SCAN+rVV10", "program": "our DFT code", "energy_above_hull_meV_per_atom": 13, "magnetic_order": "none"}, "notes_on_the_results": {"notes": ["VASP then ran HSE06 on two of the defect's structures and on the perfect cell, with the atoms held. Those are the states that were stable in r²SCAN or might become so, and the hybrid hasn't tested any other charge. The valence-band top is the perfect cell's highest level, moved by HSE06's own step from its k-point to the true top, and the gap of 0.8 eV is HSE06's by our DFT code. The step from the perfect cell's highest filled level to the valence-band top is 0.14 eV, by two HSE06 runs in our DFT code on r²SCAN+rVV10's structures: the perfect supercell at its one k-point, and the crystal's own cell on a k-mesh. Having only one k-point shifts that level, usually downwards through the exact exchange, and counting the step from it cancels that error.", "A carrier is widely spread in the hybrid. In so small a cell its exchange with itself and the size correction then make its level too deep, so that isn't settled. In our tests such acceptors came out 0.15 to 0.35 eV deeper than measured.", "As the Fermi level rises through the gap, the defect's charge goes from 0 to −1. (0/−1) isn't settled, and came out 0.16 eV above the valence-band top and 0.66 eV below the conduction-band bottom. No positive state was found to be stable in the gap.", "Counting from the valence-band top, the study from r²SCAN+rVV10's energies, in the same gap, has (0/−1) shallow, about 0.051 eV from the valence-band top by a hydrogen-like model.", "At a charge of −1, it has 4 Se at 2.38 Å, where Ge had 4 Se at 2.39 Å. At a charge of 0, with one unpaired electron, it has 4 Se at 2.38 Å, where Ge had 4 Se at 2.39 Å.", "At a charge of 0 a carrier has a wide orbital, which in so small a cell gains up to 0.11 eV too much by exchange with itself, so it may be bound that much less."]}, "run_times": {"this_property": ["Our DFT code, r²SCAN single point, 2 runs (8 atoms): 11 s (4×4×4 k-mesh) and 22 s (200 k-points) on 4 vCPUs (AMD EPYC).", "Our DFT code, r²SCAN single point with band energies, 3 runs (8 atoms): from 16 s (128 k-points, bands at 3 k-points) to 35 s (128 k-points, bands at 97 k-points) on 4 vCPUs (AMD EPYC), summing to 67 s.", "Our DFT code, HSE06 single point with band energies, 2 runs (8 atoms, 75 k-points): 71 s (bands at 3 k-points) and 2.5 min (bands at 1 k-point) on 16 vCPUs.", "Our DFT code, HSE06 single point (8 atoms, 75 k-points): 42 s on 16 vCPUs (AMD EPYC).", "Our DFT code, r²SCAN DFPT permittivity and Born charges with their ground state (8 atoms, 4×4×4 k-mesh): 3.6 min on 16 vCPUs (AMD EPYC).", "Our DFT code, r²SCAN DFPT Γ-point phonons with their ground state (8 atoms, 4×4×4 k-mesh): 11 min on 16 vCPUs (AMD EPYC).", "pydefect, finite-size charge corrections, 8 runs: 2 to 3 s each on 4 vCPUs (AMD EPYC), summing to 21 s.", "Our DFT code, HSE06 single point of the perfect supercell for the step to the valence-band top (48 atoms, 1 k-point): 34 s on 16 vCPUs (Intel Xeon).", "Our DFT code, HSE06 single point with band edges for the step to the valence-band top (8 atoms, 125 k-points): 32 s on 16 vCPUs (Intel Xeon).", "Its runs, timed or not, include those on the perfect crystal, and the semilocal search for the defect's structures."]}}